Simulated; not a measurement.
{"film": "amorphous In–Ga–Zn oxide (In:Ga:Zn = 5:1:6)", "defect": "an oxygen vacancy", "method": "Plane-wave PAW DFT in VASP 6.6.1, with the potentials In_d, Ga_d_GW, Zn, O and H, at 450 eV, in a periodic amorphous cell of about 72 metal atoms, made self-consistent at the one k-point (¼, ¼, ¼). Each run begins with a rough one in PBEsol, which in a charged cell gives a BRMIX warning, as it starts from neutral atoms. Every run is a single point at a structure that r²SCAN relaxed in our DFT code, in a cell that a learned potential had quenched. A defect's structure is a minimum from a search about one site. It needn't be the lowest there, nor its charge the stable one. The cell has one defect for about 100 O, and a uniform background cancels any charge. Its O are matched to the perfect film's by the least movement, which also names any vacant site, and a distance from the defect is from the nearest of that site and its H. The O K edge is the absorption of X-rays by one O's 1s electron, in the dipole approximation, as the mean of three polarisations. The cell is made self-consistent, without spin, with a whole 1s electron or half of one taken from that O and from the cell, in the meta-GGA r²SCAN or LAK. With that density held, the empty levels are found at four special k-points. A line's energy is its level, plus the cost in total energy of the whole hole in the same functional, plus one constant for each method, which puts crystalline ZnO's highest peak at 537.6 eV, the median of seven published spectra, which span 1.1 eV. Lines are Gaussians, 1 eV wide at half height, and there are no vibrations or excitations of a second electron. Everything is for 528 to 548 eV. The edge is where the cross-section first reaches 0.25 Mb, the mean energy is weighted by it, and a peak is a maximum that stands out by 3% of the highest. An initial-state shift is the depth of r²SCAN's 1s level with no hole, less the mean in the perfect cell. For that, the levels of the half of the atoms that lie furthest from the defect are aligned with the perfect cell's. The O is the hydroxyl's, or at a vacancy the one within 4 Å whose level the vacancy changes most, up or down. It's compared with the O at the same site of the perfect film. A film's spectrum would be the mean over all its O. The initial-state shifts aren't corrected for the charged defect's periodic images or background. In, Ga and Zn count as bonded to O within 2.65, 2.35 and 2.5 Å, and to H within 2.45, 2.2 and 2.25, and H to O within 1.3.", "film's_making": "The film is modelled by 7 cubic, periodic and stoichiometric cells of 162 atoms, with no surface and no hydrogen of their own. A learned potential cooled each from a melt, at 10 K/ps from 1,900 to 700 K, at no pressure. 1 more of this film's cells was dropped for beginning to crystallise. r²SCAN relaxed the cells to zero pressure, though a cube keeps a shear stress of about 1 GPa, and aged them: it put a vacancy (neutral, and +2) or a proton at each O, or a hydride beside each metal atom, relaxed, undid that and relaxed again, and kept any form that was over 0.04 eV lower with no O–O or metal–metal bond. A wider search can still find lower ones. A sputtered or ALD film isn't made so, and its structure may differ.", "known_errors": "At three sites in r²SCAN with a whole hole, a 3×3×3 mesh in place of the four k-points changed the cross-section by 1% on average, and moved the edge and peaks by at most 0.1 eV, though a faint peak can come or go. No larger cell was tried, and no second code has repeated a spectrum.", "lab_check": "Six measured peaks of crystalline β-Ga₂O₃, In₂O₃ and Mg(OH)₂ were compared with our nearest ones. On the scale that we had fixed beforehand, from the highest peaks of ZnO and MgO, r²SCAN's with a whole hole were 1.0 eV off on average, or 30% of the peaks' spacing, which misses our bar of 15%. That matched different peaks of MgO, so after seeing the spectra we set the scale here on ZnO alone. On it the miss is 0.5 eV (15%) with a whole hole in either functional, which is no fresh test. Half a hole does as well on the oxides, but gives no separate first peak in the hydroxide. The heights weren't checked, and we found no measured spectrum of a film like these or of a defect.", "series": "O K edges: oxygen vacancies in amorphous In–Ga–Zn oxide (In:Ga:Zn = 5:1:6)", "cell": {"name": "cell 4, site 100", "atoms_with_no_defect": "In30 Ga6 Zn36 O90", "side_Å": 12.75, "film's_density_g/cm³": 6.14}, "charge": "+2", "metals_about_the_vacant_site_in_the_perfect_film": "In2Zn2", "atoms_within_4_Å_of_the_defect_or_described_below,_by_their_numbers_in_this_cell,_xyz_in_Å": "the vacant site: 0.00 0.00 0.00; O 79: -0.40 -1.70 0.36; Zn 49: 0.94 -0.80 1.45; In 19: -0.19 -1.45 -1.68; In 10: 0.62 2.07 -0.88; O 85: 0.18 0.66 -2.40; Zn 52: -2.47 0.72 -0.05; O 156: -1.53 2.17 -0.86; O 78: -2.21 -0.59 -1.65; O 89: 1.11 2.36 1.13; O 111: 2.75 -0.56 0.80; O 139: 1.94 -1.37 -1.80; Ga 33: 3.02 -0.17 -0.97; O 99: 0.55 0.10 3.13; O 92: -2.66 0.14 1.83; O 153: 2.83 1.68 -0.94; In 25: -1.87 1.08 -3.01; In 2: -1.38 0.77 3.39; O 146: 1.17 -2.48 2.56; In 12: -0.50 -3.40 1.68; Ga 30: -3.00 -1.73 1.99; Zn 51: 1.37 -0.15 -3.75", "O": "atom 156", "is": "the most changed O within 4 Å", "neighbours_(and_how_many_O_each_metal_has)": "Zn at 1.91 Å (4 O), In at 2.15 Å (5 O), In at 2.35 Å (6 O), In at 2.43 Å (6 O)", "from_the_defect_Å": 2.79, "in_the_perfect_film": "Zn at 1.93 Å (5 O), In at 2.16 Å (6 O), In at 2.22 Å (6 O), In at 2.41 Å (6 O)", "moved_from_there_Å": 0.11, "initial-state_shift_in_r²SCAN_eV": -0.13, "of_which_the_change_from_the_perfect_film_eV": 0.3, "absorption_in_the_perfect_film": {"cross-section_in_Mb_at_every_0.5_eV_from_528_eV": {"r²SCAN, whole hole": "0.00 0.00 0.00 0.00 0.01 0.04 0.10 0.22 0.41 0.65 0.91 1.10 1.01 0.70 0.51 0.54 0.57 0.61 0.69 0.78 0.87 0.90 0.82 0.67 0.57 0.51 0.44 0.42 0.39 0.34 0.35 0.36 0.33 0.30 0.31 0.32 0.33 0.31 0.29 0.32 0.35", "r²SCAN, half a hole": "0.00 0.00 0.00 0.01 0.04 0.09 0.16 0.27 0.43 0.64 0.90 1.10 1.05 0.80 0.68 0.65 0.63 0.67 0.75 0.87 1.00 1.08 1.03 0.91 0.80 0.67 0.61 0.55 0.46 0.43 0.44 0.40 0.36 0.36 0.38 0.40 0.38 0.34 0.35 0.36 0.37", "LAK, whole hole": "0.00 0.00 0.00 0.00 0.01 0.04 0.11 0.23 0.42 0.66 0.94 1.12 0.93 0.62 0.48 0.52 0.55 0.58 0.65 0.74 0.82 0.84 0.78 0.65 0.56 0.51 0.44 0.42 0.39 0.34 0.35 0.36 0.32 0.30 0.31 0.31 0.32 0.30 0.29 0.32 0.34"}, "peaks_in_eV_(and_Mb)": {"r²SCAN, whole hole": "533.6 (1.12), 538.4 (0.90)", "r²SCAN, half a hole": "533.6 (1.11), 538.6 (1.08), 545.5 (0.40)", "LAK, whole hole": "533.5 (1.12), 538.4 (0.84)"}, "edge_eV": {"r²SCAN, whole hole": 531.6, "r²SCAN, half a hole": 531.44, "LAK, whole hole": 531.55}, "mean_energy_eV": {"r²SCAN, whole hole": 538.28, "r²SCAN, half a hole": 538.44, "LAK, whole hole": 538.28}}, "absorption_with_the_defect": {"cross-section_in_Mb_at_every_0.5_eV_from_528_eV": {"r²SCAN, whole hole": "0.00 0.00 0.00 0.00 0.03 0.08 0.20 0.38 0.57 0.77 0.99 1.07 0.89 0.61 0.54 0.59 0.61 0.64 0.71 0.66 0.64 0.67 0.64 0.55 0.45 0.42 0.40 0.37 0.37 0.40 0.41 0.40 0.40 0.36 0.32 0.31 0.35 0.37 0.35 0.34 0.36", "r²SCAN, half a hole": "0.00 0.00 0.00 0.02 0.07 0.15 0.29 0.44 0.59 0.75 0.96 1.13 1.00 0.76 0.70 0.73 0.76 0.82 0.79 0.76 0.82 0.86 0.81 0.68 0.61 0.55 0.48 0.45 0.47 0.48 0.45 0.46 0.44 0.38 0.37 0.40 0.43 0.40 0.38 0.39 0.42", "LAK, whole hole": "0.00 0.00 0.00 0.01 0.04 0.11 0.23 0.41 0.58 0.80 1.00 1.03 0.79 0.56 0.53 0.58 0.59 0.62 0.68 0.63 0.61 0.63 0.60 0.52 0.44 0.42 0.40 0.37 0.37 0.40 0.41 0.40 0.40 0.35 0.31 0.30 0.34 0.37 0.34 0.34 0.37"}, "peaks_in_eV_(and_Mb)": {"r²SCAN, whole hole": "533.4 (1.08), 537.0 (0.71), 542.8 (0.41), 546.4 (0.37)", "r²SCAN, half a hole": "533.5 (1.13), 536.6 (0.82), 538.5 (0.86), 545.9 (0.43)", "LAK, whole hole": "533.3 (1.05), 537.0 (0.68), 542.9 (0.42)"}, "edge_eV": {"r²SCAN, whole hole": 531.15, "r²SCAN, half a hole": 530.86, "LAK, whole hole": 531.05}, "mean_energy_eV": {"r²SCAN, whole hole": 538.17, "r²SCAN, half a hole": 538.23, "LAK, whole hole": 538.15}}, "change_from_the_perfect_film_eV": {"edge": {"r²SCAN, whole hole": -0.45, "r²SCAN, half a hole": -0.57, "LAK, whole hole": -0.5}, "mean energy": {"r²SCAN, whole hole": -0.11, "r²SCAN, half a hole": -0.21, "LAK, whole hole": -0.13}}, "run_times": ["r²SCAN ground state, with core levels and field gradients, in VASP, 2 runs (161 to 162 atoms): 558 to 754 s each on 16 vCPUs (AMD EPYC).", "r²SCAN single point with a core hole, and its absorption at that density, in VASP, 2 runs (161 to 162 atoms): 1,632 to 2,048 s each on 16 vCPUs (Intel Xeon).", "r²SCAN single point with half a core hole, and its absorption at that density, in VASP, 2 runs (161 to 162 atoms): 2,230 to 2,379 s each on 16 vCPUs (AMD EPYC).", "LAK single point with a core hole, and its absorption at that density, in VASP, 2 runs (161 to 162 atoms): 2,680 to 2,798 s each on 16 vCPUs (AMD EPYC).", "LAK ground state, with core levels and field gradients, in VASP, 2 runs (161 to 162 atoms): 484 to 572 s each on 16 vCPUs (AMD EPYC, Intel Xeon)."]}